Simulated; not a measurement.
{"formula": "BaZrO3", "space_group": "Pm-3m", "property": "spin–orbit splittings at the band edges", "method": {"name": "r²SCAN with spin–orbit coupling", "program": "dft", "known_error": "In our tests on 11 semiconductors with no atom heavier than tellurium, r²SCAN's split-off energies were typically 5% under the measured ones (in Carrier and Wei, arXiv:cond-mat/0403409), while its gaps are usually too narrow, and its spin splittings have had only one test against measurement (Sakano et al., arXiv:1205.3005)."}, "notes": ["The bands, and so the gap, were made self-consistent with spin–orbit coupling, with no atom moved.", "The crystal has an inversion, which with time reversal keeps every level twofold, so no band's spins are split.", "The remaining notes are on the crystal's structure and ground state.", "The gap in r²SCAN is typically 20 to 30% too narrow, by our tests."], "structure": {"cell": {"a": 4.205}, "sites": [["Ba", "1a", 0, 0, 0], ["Zr", "1b", 0.5, 0.5, 0.5], ["O", "3c", 0, 0.5, 0.5]], "relaxed_in": "r²SCAN", "starting_structure": "a calculated one from the Open Quantum Materials Database"}, "values": {"r²SCAN_gap_without_the_coupling_eV": 3.73, "r²SCAN_gap_with_the_coupling_eV": 3.7, "valence_top_at": "R", "conduction_bottom_at": "Γ", "valence_split_off_energy_eV": 0.017, "valence_spin_splitting_meV": 0, "valence_spin_splitting_coefficient_α_eV_Å": 0, "conduction_split_off_energy_eV": 0.083, "conduction_spin_splitting_meV": 0, "conduction_spin_splitting_coefficient_α_eV_Å": 0}, "measured": ["Measured: band gap 5.0 eV (perovskite, powder, optical spectroscopy).", "Measured: band gap 5.1 eV (powder, UV-vis diffuse reflectance)."], "ground_state": {"method": "r²SCAN", "program": "dft", "energy_above_hull_meV_per_atom": 0, "magnetic_order": "none"}, "notes_on_the_results": {"notes": ["Without the coupling, the valence edge at R is a threefold level. With it, the edge there is fourfold, counting spins, and a twofold level lies 17 meV lower, which is the split-off energy.", "Without the coupling, the conduction edge at Γ is a threefold level. With it, the edge there is fourfold, counting spins, and a twofold level lies 83 meV higher, which is the split-off energy.", "The remaining notes are on the crystal's structure and ground state.", "The crystal's relaxation began in space group P4mm with 5 atoms in the primitive cell, and ended within 0.03 Å of the higher symmetry of space group Pm-3m."]}, "run_times": {"this_property": ["r²SCAN+SOC single point with band energies (5 atoms, 128 k-points, with a search for the band edges): 8 s on 16 vCPUs (Intel Xeon)."]}}